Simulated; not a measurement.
{"formula": "ZnO", "space_group": "P6_3mc", "property": "an insulator's quasiparticle gap, as photoemission measures it", "method": {"name": "G₀W₀, starting from the crystal as relaxed in r²SCAN", "program": "dft", "settings": {"start": "PBE"}, "as_run": ["G₀W₀ from PBE, by the DFT code, on the structure that r²SCAN relaxed in the DFT code, with the screening's full dependence on frequency and without spin–orbit coupling or phonons. G₀W₀'s gap includes the effect of the self-energy's off-diagonal terms."], "by_quantity": ["band gap, least direct gap: G₀W₀ from PBE"], "in_general": "One step of many-body perturbation theory corrects a starting functional's band edges for screened exchange and correlation. Excitons, phonons and spin–orbit coupling, which usually lower absorption edges, are left out. Started from r²SCAN it averaged 0.1 eV above 24 simple solids' measured gaps, and started from HSE06 0.3, scattering by 0.2. Those tests extrapolated the basis, where this calculation takes the DFT code's correction for it, and their errors needn't hold where compact d or f levels form a band edge. None of these tests had the self-energy's off-diagonal terms. The DFT code calculates the quasiparticle levels. Our own scripts extrapolate them in k-points, apply the DFT code's correction for the incomplete basis and the effect of its off-diagonal terms, interpolate the corrections onto the crystal's denser bands, and for heavy atoms may estimate spin–orbit coupling from its effect in r²SCAN.", "caveats": ["One step of GW depends on its start. From PBE it usually leaves gaps too narrow, most with shallow filled d levels, or where it more than doubles PBE's gap."]}, "caution": "Some of these results are doubtful; see the notes after them.", "values": {"band_gap_by_G₀W₀_from_PBE_in_eV": 2.82, "least_direct_gap_by_G₀W₀_from_PBE_in_eV": 2.82, "excess_of_the_least_direct_gap_over_the_band_gap_by_G₀W₀_from_PBE_in_eV": 0}, "structure": {"cell": {"a": 3.236, "c": 5.21}, "sites": [["Zn", "2b", "1/3", "2/3", 0], ["O", "2b", "1/3", "2/3", 0.3798]], "relaxed_in": "r²SCAN", "starting_structure": "a measured one from the Crystallography Open Database"}, "notes_on_the_results": {"notes": ["G₀W₀ from PBE, by the DFT code, on the structure that r²SCAN relaxed in the DFT code, with the screening's full dependence on frequency and without spin–orbit coupling or phonons. G₀W₀'s gap includes the effect of the self-energy's off-diagonal terms.", "Band gap by G₀W₀: 2.82 eV, direct, at Γ.", "In PBE, G₀W₀'s two edge states lie 0.81 eV apart. With bare exact exchange in place of PBE's exchange and correlation they would lie 10.8 eV apart, so screening and the bands' mixing together take back 8.0 eV. The quasiparticles' weights Z are 0.73 at the top and 0.80 at the bottom.", "Convergence: 800 k-points, with the screening and the empty bands cut off at 100 eV, give an unconverged 2.24 eV between the two states that form the edges once the basis is corrected, but before the bands mix. Extrapolating the mesh, from 384 and 800 points, changes that by +0.04 eV. The DFT code's own correction for the incomplete basis, taken from two further runs on that finer mesh, one without it and one with it and with the program's own choice of bands and screening cutoff, changes it by +0.66 eV. The self-energy's off-diagonal terms, which let the bands mix, are from one more run on that mesh, and change the gap by −0.12 eV. The numerical error is about ±0.27 eV, mostly from the basis. That error's share from the basis isn't measured for this crystal, but is taken as 40% of the correction, and at least 0.25 eV. That of the mixing isn't estimated, and is left out.", "Where PBE mixes Zn's filled 3d levels into the valence top, the off-diagonal terms can undo part of that and raise the top, though no second code has checked by how much. The weights Z, the gaps between the same states and any remark on the bands' order are for the states before they mix. The compact d levels of Zn converge very slowly with the basis in GW, so where they form a band edge, the gap rests on the DFT code's correction for that basis, and may be off by a few tenths of an eV. But its accuracy isn't established for Zn, where the error may be larger. Spin–orbit coupling narrows r²SCAN's gap by 0.02 eV.", "The self-energy's off-diagonal terms, which G₀W₀ usually leaves out, are included here. They change its band gap by −0.12 eV, and that figure may be off by an amount that isn't measured for this crystal."], "on_the_method": {"caveats": ["Where PBE mixes Zn's filled 3d levels into the valence top, the off-diagonal terms can undo part of that and raise the top, though no second code has checked by how much. The weights Z, the gaps between the same states and any remark on the bands' order are for the states before they mix. The compact d levels of Zn converge very slowly with the basis in GW, so where they form a band edge, the gap rests on the DFT code's correction for that basis, and may be off by a few tenths of an eV. But its accuracy isn't established for Zn, where the error may be larger.", "The self-energy's off-diagonal terms, which G₀W₀ usually leaves out, are included here. They change its band gap by −0.12 eV, and that figure may be off by an amount that isn't measured for this crystal.", "The numerical error is about ±0.27 eV, mostly from the basis. That error's share from the basis isn't measured for this crystal, but is taken as 40% of the correction, and at least 0.25 eV. That of the mixing isn't estimated, and is left out."], "uncertainty_of_the_calculation": {"band gap": "0.27 eV"}}}, "run_times": {"this_calculation": ["G₀W₀@PBE quasiparticle energies with their ground state, 2 runs (4 atoms, 125 bands, 100 eV screening cutoff): 2.3 min (196 k-points) and 6.2 min (384 k-points) on 4 vCPUs (Intel Xeon).", "G₀W₀@PBE quasiparticle energies with their ground state (4 atoms, 800 k-points, 125 bands, 100 eV screening cutoff): 7.3 min on 16 vCPUs (AMD EPYC).", "G₀W₀@PBE quasiparticle energies without the basis correction, with their ground state (4 atoms, 800 k-points, 125 bands, 100 eV screening cutoff): 2.5 min on 4 vCPUs (Intel Xeon).", "G₀W₀@PBE quasiparticle energies with the basis correction, with their ground state (4 atoms, 800 k-points, 93 bands, 100 eV screening cutoff): 3.0 min on 4 vCPUs (Intel Xeon).", "G₀W₀@PBE quasiparticle energies with the basis correction and off-diagonal terms, with their ground state (4 atoms, 800 k-points, 93 bands, 100 eV screening cutoff): 5.2 min on 4 vCPUs (Intel Xeon).", "r²SCAN single point with band energies (4 atoms, 245 k-points, bands at 101 k-points): 5 s on 4 vCPUs (AMD EPYC).", "r²SCAN+SOC single point with band energies (4 atoms, 245 k-points, with a search for the band edges over many further k-points): 12 s on 4 vCPUs (Intel Xeon).", "Together these used 3.3 vCPU-hours."]}}